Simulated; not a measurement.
{"formula": "Sr4OI6", "space_group": "P6_3mc", "property": "Bader charges", "method": {"name": "r²SCAN+rVV10, with Bader's analysis of the density", "program": "our DFT code", "known_error": "In our tests on over 100 crystals, our DFT code's and VASP's mean charges of an element differed by 0.01 e in the median, and by about 0.3 e at most, in perchlorates, where our DFT code's match a calculation with all the electrons."}, "notes": ["A Bader charge is not an oxidation state: in a salt it's usually smaller, and in an alloy it also counts how the atoms share the space.", "Our own script averages the atoms' charges, and gives any maximum of the density on a bond between two like atoms of a non-metal or metalloid to those atoms.", "The values leave out spin–orbit coupling.", "The remaining notes are on the crystal's structure and ground state.", "The gap of a halide in r²SCAN+rVV10 is typically 25 to 35% too narrow, by our tests.", "With spin–orbit coupling a gap in r²SCAN+rVV10 is usually too narrow, so it needn't be nearer the real one than the gap without."], "caution": "The crystal's structure or ground state is in some doubt; see the notes after the results.", "structure": {"cell": {"a": 10.465, "c": 8.068}, "sites": [["Sr", "2b", "1/3", "2/3", 0], ["Sr", "6c", 0.2061, 0.7939, 0.3881], ["O", "2b", "1/3", "2/3", 0.2952], ["I", "6c", 0.1342, 0.8658, 0.01], ["I", "6c", 0.4649, 0.5351, 0.6948]], "relaxed_in": "r²SCAN+rVV10", "starting_structure": "a measured one from the Crystallography Open Database"}, "values": {"mean_charges_e": {"Sr": 1.56, "O": -1.51, "I": -0.79}, "mean_basin_volumes_Å3": {"Sr": 19.8, "O": 18.1, "I": 47.3}}, "ground_state": {"method": "r²SCAN+rVV10", "program": "our DFT code", "energy_above_hull_meV_per_atom": 0, "magnetic_order": "none"}, "notes_on_the_results": {"notes": ["The remaining notes are on the crystal's structure and ground state.", "The ground state's band edges weren't searched for again with spin–orbit coupling, so its gap with that may be too wide."]}, "run_times": {"this_property": ["Our DFT code, r²SCAN+rVV10 single point with Bader charges (22 atoms, 80 k-points): 29 s on 16 vCPUs (AMD EPYC)."]}}